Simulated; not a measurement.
{"formula": "KCrSnSe4", "space_group": "Pm", "property": "magnetic ordering temperature, exchange couplings and magnons", "method": {"name": "r²SCAN+rVV10 fit to collinear orders' energies, with a classical Monte Carlo", "program": "The DFT code and UppASD 6.0.2", "known_error": "On insulators in our tests, it came within a quarter of the measured ordering temperature for 8 of 17, and was mostly too high."}, "notes": ["The couplings are from the energies of collinear orders, with the relaxed crystal held. 16 runs were made, in cells of up to 28 atoms. The k-meshes have 24 to 48 points.", "The Curie–Weiss temperature is much rougher than an ordering temperature, and can have the wrong sign where couplings compete.", "A coupling's neighbours are the number of such pairs that an atom of its first site has, on average.", "With the same couplings, quantum spins S would have mean-field and Curie–Weiss temperatures (S + 1)/S times as large as these classical ones.", "For Cr, Mn, Fe and Ni, r²SCAN's couplings are about 1.2 to 2.2 times too strong (judging by Alaei et al., arXiv:2504.15764). Classical spins order too low, which partly hides that in the temperature.", "The values leave out spin–orbit coupling.", "The remaining notes are on the crystal's structure and ground state.", "Without a U, the gap in r²SCAN+rVV10 of a compound with moments on an open d shell can be several times too narrow.", "r²SCAN+rVV10 can choose the wrong magnetic order, or give one to a crystal that really has none."], "caution": "Some of these results are doubtful; see the notes after them.", "values": {"neel_temperature_K": 79, "mean_field_temperature_K": 190, "curie_weiss_temperature_K": 19, "model_keeps_the_order": true, "magnon_bandwidth_meV": 54, "fastest_magnon_speed_km_per_s": 14, "mean_spins_with_what_they_induce_μB": {"Cr": 3.0}, "chief_couplings": [{"pair": "Cr–Cr", "distance_Å": 3.82, "neighbours": 2, "spins": "parallel", "J_meV": 14.8}, {"pair": "Cr–Cr", "distance_Å": 6.49, "neighbours": 2, "spins": "opposed", "J_meV": -7.9}, {"pair": "Cr–Cr", "distance_Å": 7.53, "neighbours": 4, "spins": "opposed", "J_meV": -1.6}, {"pair": "Cr–Cr", "distance_Å": 7.64, "neighbours": 2, "spins": "parallel", "J_meV": -1.3}]}, "structure": {"cell": {"a": 6.489, "b": 3.82, "c": 8.127, "beta": 106.55}, "sites": [["K", "1a", 0, 0, 0], ["Cr", "1a", 0.1403, 0, 0.5073], ["Sn", "1b", 0.6423, 0.5, 0.5049], ["Se", "1a", 0.5284, 0, 0.6984], ["Se", "1a", 0.7535, 0, 0.3114], ["Se", "1b", 0.0559, 0.5, 0.6895], ["Se", "1b", 0.2275, 0.5, 0.3257]], "relaxed_in": "r²SCAN+rVV10", "starting_structure": "a calculated one, made by putting other elements into a structure from the Materials Project or the Crystallography Open Database and relaxing it with the learned potential PET-OMat"}, "ground_state": {"method": "r²SCAN+rVV10", "program": "dft", "energy_above_hull_meV_per_atom": 0, "magnetic_order": "antiferromagnetic"}, "notes_on_the_results": {"notes": ["They are fitted to E = −Σ J e·e over pairs of unit vectors, so a positive J favours parallel spins. There are 5 couplings, out to 8.1 Å, which take in those of longer bonds. Of the couplings, 1 is too small to tell from none, and taken as none. The fit misses the energies by 0.26 meV per spin, where those energies span 46 meV per spin.", "All of one atom's couplings add up to: Cr +49.0 meV. In such a sum each counts as positive where it favours this order. In the model, parallel spins lie 22 meV per spin above this order, with the structure held.", "In the model this order is stable against every small turn, so no spiral, canting or other order lies lower.", "In one direction its order has next to no stiffness, since its layers or chains are hardly coupled or since couplings cancel, and a lone layer or chain of such spins never quite orders. So the Monte Carlo's figure is only an estimate: the temperature at which the order spreads across the finite sample that was simulated, or across one of its layers. Whether and where the real crystal orders would depend on its anisotropy and on quantum fluctuations, which are left out.", "The magnons are from linear spin-wave theory without anisotropy. The long waves' speed in the slowest direction couldn't be settled."]}, "run_times": {"this_property": ["r²SCAN+rVV10 single point, 16 runs (spin-polarised): from 9 s (14 atoms, 48 k-points) to 47 s (28 atoms, 24 k-points) on 16 vCPUs, summing to 4.5 min.", "UppASD, classical Heisenberg Monte Carlo temperature scan with the model's ground state and spin waves (2 spins and 10 couplings per cell, supercells of some thousands of spins): 21 s on 16 vCPUs (AMD EPYC).", "Together these used 77 vCPU-minutes."]}}